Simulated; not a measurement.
{"formula": "NiV2O6", "space_group": "C2/m", "property": "lattice thermal conductivity", "of": {"temperature_K": 300}, "method": {"name": "the phonons' Boltzmann equation with three-phonon, four-phonon and isotope scattering but none by spins, and wave-like tunnelling between branches, on forces from r²SCAN+U", "program": "The DFT code, phono3py 4.13 and FourPhonon 1.3, with our own scripts for the force constants", "known_error": "In our test of r²SCAN near 300 K on 44 crystals that are bonded in three dimensions, it lay typically 13% above single crystals' measured values and 50% above polycrystals', and one in ten was off by a factor of 2. None of those was a metal or a magnet, or held hydrogen."}, "notes": ["The crystal is taken as perfectly ordered, and any mixing of its elements on one kind of site, as in a solid solution, would usually lower the conductivity, and greatly if their masses differ widely.", "The conductivity is a mean over directions, for the perfect lattice as it is at 0 K, whether or not that survives to this temperature.", "The force constants were fitted to the forces in 78 randomly displaced supercells, with Born charges found by perturbation theory with PBEsol+U, on the crystal as relaxed in that, with a U of 6.2 eV on Ni and 2.4 eV on V.", "The forces are those of the antiferromagnetic state that was calculated, at 0 K. Heat that the spins carry is left out, and so is their scattering of phonons. That scattering would lower the lattice's part, above all where the spins are disordered. In our test at 300 K, MnF₂, MnO and MnTe, and NiO and Fe₂O₃ with a U, came out at 0.7 to 1.4 times their measured conductivities, but Cr₂O₃ at 3.4 times.", "The strongest bonds set the cubic forces' share, which says little of a loosely held atom.", "The carriers' medians are weighted by the heat that each mode carries, and that of the free path needn't be the product of the other two. These medians follow whichever modes still carry the heat, so more scattering can raise them.", "The carriers' speed along a direction is only its part that way, and the figures that name no direction are of the mean.", "Branches are counted from the lowest at each wavevector.", "The phonons' mesh has 1,050 wavevectors, and a listed mode's share of the heat is that of all its equivalent wavevectors together. The modes nearest Γ also stand for the longer waves that the mesh misses, so their shares, and those of the lowest frequencies, depend on the mesh.", "Tunnelling between branches is in the conductivity, and is left out of the shares of the heat and of the medians.", "An element's sites are numbered in the order in which the structure lists them.", "The heat capacity and the diffusivity too are the vibrations' alone.", "Wavevectors q are in the reciprocal axes of the conventional cell.", "The remaining notes are on the crystal's structure and ground state.", "In our tests on oxides of divalent Mn or Ni, the gap in r²SCAN with a U was mostly too narrow, by up to 1.8 eV.", "r²SCAN+U can choose the wrong magnetic order, or give one to a crystal that really has none."], "caution": "The crystal's structure or ground state is in some doubt; see the notes after the results.", "values": {"conductivity_W_per_m_K": 5.2, "conductivity_by_axis_W_per_m_K": {"a": 5.1, "b": 6.8, "c": 4.4}, "principal_conductivities_W_per_m_K": [3.2, 5.5, 6.8], "isotopically_pure_conductivity_W_per_m_K": 5.2, "conductivity_in_100_nm_grains_W_per_m_K": 4.2, "conductivity_by_axis_within_one_100_nm_grain_W_per_m_K": {"a": 3.9, "b": 5.7, "c": 3.5}, "frequency_below_which_heat_is_carried_in_100_nm_grains_cm-1": {"50%": 106, "90%": 580}, "percent_of_heat_by_the_lowest_three_branches_in_100_nm_grains": 60, "lattice_thermal_diffusivity_mm2_per_s": 1.9, "isochoric_heat_capacity_MJ_per_m3_K": 2.72, "heat_carriers": {"median_free_path_nm": 11, "median_speed_km_per_s": 3.4, "median_lifetime_ps": 3.0, "percent_of_heat_capacity_that_carries_half_the_heat": 2.0}, "heat_carriers_along_the_best_direction": {"median_speed_km_per_s": 3.1, "median_lifetime_ps": 1.8, "percent_of_heat_capacity_that_carries_half_the_heat": 2.0}, "heat_carriers_along_the_worst_direction": {"median_speed_km_per_s": 2.1, "median_lifetime_ps": 2.6, "percent_of_heat_capacity_that_carries_half_the_heat": 1.4}, "frequency_below_which_heat_is_carried_cm-1": {"50%": 84, "90%": 492}, "percent_of_heat_by_frequency_cm-1": {"0 to 100": 57, "100 to 200": 20, "200 to 300": 5, "300 to 400": 5, "400 to 500": 4, "500 to 600": 2, "600 to 700": 3, "over 700": 5}, "percent_of_heat_by_branch": {"1": 23, "2": 26, "3": 18, "4": 3, "5": 3, "6": 2, "7 to 27": 24}, "modes_that_carry_the_most_heat": [{"branch": 2, "at": "q = (0, 1/15, 0)", "equivalent_wavevectors": 2, "frequency_cm-1": 26, "speed_km_per_s": 4.0, "lifetime_ps": 93, "percent_of_heat": 4.2}, {"branch": 2, "at": "q = (1/5, 0, −1/7)", "equivalent_wavevectors": 2, "frequency_cm-1": 33, "speed_km_per_s": 3.7, "lifetime_ps": 71, "percent_of_heat": 3.2}, {"branch": 1, "at": "q = (1/5, 0, −1/7)", "equivalent_wavevectors": 2, "frequency_cm-1": 29, "speed_km_per_s": 4.0, "lifetime_ps": 38, "percent_of_heat": 1.9}, {"branch": 3, "at": "q = (0, 0, 1/7)", "equivalent_wavevectors": 2, "frequency_cm-1": 40, "speed_km_per_s": 6.1, "lifetime_ps": 13, "percent_of_heat": 1.6}, {"branch": 1, "at": "q = (1/5, 0, 0)", "equivalent_wavevectors": 2, "frequency_cm-1": 16, "speed_km_per_s": 4.4, "lifetime_ps": 24, "percent_of_heat": 1.5}, {"branch": 3, "at": "q = (1/5, 1/15, −1/7)", "equivalent_wavevectors": 4, "frequency_cm-1": 76, "speed_km_per_s": 6.4, "lifetime_ps": 7.0, "percent_of_heat": 1.5}, {"branch": 2, "at": "q = (1/5, 1/15, 0)", "equivalent_wavevectors": 4, "frequency_cm-1": 34, "speed_km_per_s": 3.3, "lifetime_ps": 26, "percent_of_heat": 1.5}, {"branch": 3, "at": "q = (1/5, 0, 0)", "equivalent_wavevectors": 2, "frequency_cm-1": 39, "speed_km_per_s": 5.0, "lifetime_ps": 18, "percent_of_heat": 1.5}], "heat_capacity_weighted_anharmonic_linewidth_percent_of_frequency": 3.4, "cubic_forces_at_classical_thermal_displacements_percent_of_harmonic": 15, "four_phonon_percent_of_heat_carrying_phonons_scattering": 9, "tunnelling_percent_of_conductivity": 9}, "structure": {"cell": {"a": 9.295, "b": 3.416, "c": 6.719, "beta": 111.31}, "sites": [["Ni", "2a", 0, 0, 0], ["V", "4i", 0.1959, 0, 0.663], ["O", "4i", 0.0415, 0, 0.7319], ["O", "4i", 0.31, 0, 0.437], ["O", "4i", 0.351, 0, 0.8896]], "relaxed_in": "r²SCAN+U (U = 2.4 eV on Ni and 1 eV on V)", "starting_structure": "a calculated one from the Open Quantum Materials Database"}, "ground_state": {"method": "r²SCAN+U", "program": "dft", "energy_above_hull_meV_per_atom": 11, "magnetic_order": "antiferromagnetic", "kind_of_order_is_decided_in_this_method": false}, "notes_on_the_results": {"notes": ["The direction of the lowest principal value lies 25° from the normal to a and b.", "The conductivity would be 10% higher without four-phonon scattering, and 1% lower in the relaxation-time approximation.", "Our own correction for the longest sound waves, which phono3py's mesh samples poorly, gives 10% of the conductivity.", "The grains' walls are taken to scatter every phonon. The conductivity in grains includes 0.47 W/(m K) of tunnelling, which was calculated again with the walls' scattering added to the modes' widths. The values by axis within one grain include tunnelling.", "Tunnelling isn't calculated again for the mean values without four-phonon scattering and with one isotope of each element, but is held at 0.46 W/(m K).", "By the fitted force constants, the lowest optical mode at Γ is 135 cm⁻¹, moving the atoms mostly along b, with 73% of its kinetic energy on Ni and 21% on V; and the lowest mode of the waves that double the cell, at q = (0, 0, 1/2), is 38 cm⁻¹, with 38% of its kinetic energy on V, 33% on O (16% on O1 and 14% on O3) and 29% on Ni. Under 40 cm⁻¹ the fit can be off by tens of cm⁻¹, and can hide a weak instability. A mode can be low because its atoms are heavy, so these shares needn't show which atom is held most loosely.", "A separate calculation of its harmonic spectrum, by frozen waves, found no imaginary mode at its own wavevectors.", "The remaining notes are on the crystal's structure and ground state.", "Another structure of this formula, a measured one (COD 2002496) in space group P-1, lies 11 meV per atom below the crystal.", "The magnetic order is undecided, since the lowest states are too close to rank with confidence.", "The gap depends on the order: in r²SCAN+U and on the same k-points, another state, with a net moment of 2.0 μB per formula unit, has a gap that is 0.14 eV narrower."]}, "run_times": {"this_property": ["Drawing of randomly displaced supercells: 2 s on 4 vCPUs (Intel Xeon).", "r²SCAN+U single point, 82 runs (spin-polarised): from 11 s (54 atoms, 4 k-points) to 51 s (90 atoms, 2×2×2 k-mesh) on 16 vCPUs (AMD EPYC), summing to 34 min.", "PBEsol+U single point (18 atoms, 64 k-points, spin-polarised): 14 s on 4 vCPUs (AMD EPYC).", "PBEsol+U single point (18 atoms, 225 k-points, spin-polarised): 11 s on 16 vCPUs (AMD EPYC).", "PBEsol+U relaxation (18 atoms, 64 k-points, spin-polarised, 9 steps): 14 s on 16 vCPUs (AMD EPYC).", "PBEsol+U single point with band energies, 3 runs (18 atoms, 225 k-points, spin-polarised): from 10 s (bands at 30 k-points) to 14 s (bands at 47 k-points) on 16 vCPUs (AMD EPYC), summing to 38 s.", "PBEsol+U DFPT permittivity and Born charges with their ground state (18 atoms, 96 k-points, further k-points of its own for the field's response, spin-polarised): 46 s on 16 vCPUs (AMD EPYC).", "phono3py and FourPhonon, phonon Boltzmann transport with three-phonon scattering and randomly sampled four-phonon processes, after a fit of force constants to given forces (9 atoms, 1,050 three-phonon q-points): 3.8 min on 16 vCPUs (Intel Xeon).", "Together these used 11 vCPU-hours."]}}